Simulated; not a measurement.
{"formula": "Ag5CuF8", "space_group": "I-4", "property": "band gap", "method": {"name": "HSE06, without phonons or spin–orbit coupling", "program": "dft", "known_error": "In our tests on 44 magnetic insulators of 3d metals, HSE06 missed the measured gap, mostly an edge of absorption, by 0.7 eV on average, and was usually too wide."}, "notes": ["The least direct gap is taken within one spin.", "HSE06's band edges were sought on its k-mesh, at points where the ground state's bands lie at or near their edges, and where its own levels pointed to a narrower gap. So a place that symmetry doesn't fix is usually taken from those bands, and is only rough.", "HSE06 can hold up moments and open a false gap in a compound of more than divalent copper that is really a metal.", "Coordinates of k are in the reciprocal axes of the conventional cell.", "The remaining notes are on the crystal's structure and ground state.", "r²SCAN can choose the wrong magnetic order, or give one to a crystal that really has none."], "caution": "The crystal's structure or ground state is in some doubt; see the notes after the results.", "structure": {"cell": {"a": 6.758, "c": 8.011}, "sites": [["Ag", "2a", 0, 0, 0], ["Ag", "8g", 0.0813, 0.2405, 0.6203], ["Cu", "2c", 0, 0.5, 0.25], ["F", "8g", 0.0495, 0.2252, 0.283], ["F", "8g", 0.0668, 0.3061, 0.9489]], "relaxed_in": "r²SCAN", "starting_structure": "a calculated one from the Alexandria database"}, "values": {"band_gap_eV": 1.51, "gap_type": "between opposite spins", "valence_top_at": "Γ", "conduction_bottom_at": "zone-boundary point k = (0, 0, 1)", "least_direct_gap_eV": 1.85, "least_direct_gap_at": "near k = (0.67, 0, 0)", "sizes_of_the_largest_moments_within_atomic_spheres_μB": {"Cu": 0.81, "Ag": 0.57}}, "ground_state": {"method": "r²SCAN", "program": "dft", "energy_above_hull_meV_per_atom": 23, "band_gap_eV": 0.42, "magnetic_order": "ferromagnetic", "kind_of_order_is_decided_in_this_method": false}, "notes_on_the_results": {"notes": ["The valence top is in the majority spin, and the conduction bottom in the other.", "The remaining notes are on the crystal's structure and ground state.", "The magnetic order is undecided, since the lowest states are too close to rank with confidence.", "The gap depends on the order: in r²SCAN and on the same k-points, another state, with opposed spins and no net moment, has a gap that is 0.12 eV wider."]}, "run_times": {"this_property": ["HSE06 single point with band energies (14 atoms, 45 k-points, bands at 5 k-points, spin-polarised): 69 s on 16 vCPUs (AMD EPYC)."]}}